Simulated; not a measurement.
{"formula": "LaSi2", "space_group": "I4_1/amd", "property": "electric field gradients and quadrupole couplings", "method": {"name": "r²SCAN", "program": "dft", "known_error": "In our tests on 74 crystals, 83 quadrupole couplings of various elements lay typically 10% from the measured ones, and within 25% four times in five, though small ones can be far off."}, "notes": ["The gradients are for atoms at rest. Vzz is the tensor's principal value of largest size. A coupling is the size of eQVzz/h, for the isotope's tabulated quadrupole moment Q (Stone, IAEA, INDC(NDS)-0833, 2021)."], "caution": "Some of these results are doubtful; see the notes after them.", "values": {"sites": {"La": {"Vzz_1e21_V_per_m2": -1.51, "asymmetry": 0.0, "Vzz_axis": "along c", "isotope": "139La", "quadrupole_coupling_size_MHz": 7.52, "highest_NQR_line_MHz": 1.61}, "Si": {"Vzz_1e21_V_per_m2": -3.34, "asymmetry": 0.89}}}, "structure": {"origin_choice": 2, "cell": {"a": 4.381, "c": 13.666}, "sites": [["La", "4a", 0, 0.75, 0.125], ["Si", "8e", 0, 0.25, 0.2897]], "relaxed_in": "r²SCAN", "starting_structure": "a calculated one from the Materials Project"}, "ground_state": {"method": "r²SCAN", "program": "dft", "energy_above_hull_meV_per_atom": 0, "magnetic_order": "none"}, "notes_on_the_results": {"notes": ["At Si, a coarser mesh of k-points may change the gradient by up to a quarter, or by 0.04 × 10²¹ V/m² where it is small.", "Where the asymmetry is near 1, Vzz's sign and axis say little.", "The remaining notes are on the crystal's structure and ground state.", "Learned potentials relaxed some other structures of this formula and put them higher, and DFT didn't calculate them, so one may still be lower."]}, "run_times": {"this_property": ["r²SCAN single point with electric field gradients (6 atoms, 3,087 k-points): 8 s on 16 vCPUs (Intel Xeon).", "r²SCAN single point with electric field gradients (6 atoms, 1,728 k-points): 7 s on 4 vCPUs (AMD EPYC).", "Together these used 2.6 vCPU-minutes."]}}